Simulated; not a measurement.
{"formula": "RhGaAl4", "space_group": "I4_1/amd", "property": "relaxed structure and formation energy", "method": {"name": "r²SCAN", "program": "dft", "known_error": "On alloys and other crystals with few anions or none in our tests, it missed measured formation enthalpies by 0.05 eV per atom and volumes by 1.5% on average. Its competing phases and elements may have used any of our builds. Put on one zero, their energies agreed within 0.13 meV per atom in nine of ten, but about one magnetic run in fifty ended in another state."}, "notes": ["A learned potential took the relaxation's first steps, and DFT finished it. No distortion of lower symmetry was looked for, except any that an order of spins or orbitals brings, so the crystal may be unstable against one.", "The hull is built from a list of measured and predicted phases of these elements, in the same method. Most of those were relaxed by a learned potential and then loosely by DFT, which in a few left the potential's cell as it was.", "In our tests the cohesive energies of 22 transition metals missed by 0.4 eV per atom on average, and a compound carries its elements' errors in proportion.", "The states at the Fermi level are averaged over about 0.1 eV.", "The formation energy is relative to fcc Rh, α-Ga and fcc Al.", "Our list of phases has no other structure of this formula, so none was compared."], "values": {"formation_energy_eV_per_atom": -0.45, "energy_above_hull_meV_per_atom": 21, "cohesive_energy_eV_per_atom": 4.22, "band_gap_eV": 0.0, "states_at_fermi_level_per_eV_per_atom": 0.3, "unenhanced_sommerfeld_coefficient_mJ_per_K2_per_mol_of_atoms": 0.7, "density_g_per_cm3": 4.48, "volume_Å3_per_atom": 17.33, "magnetic_order": "none", "dimensions_of_bonding": 3, "is_polar": false, "nearest_neighbours_Å": {"Rh–Al": 2.51, "Ga–Al": 2.63}, "neighbours": {"Rh": "8 Al at 2.51 Å [cube]", "Ga": "8 Al at 2.63 Å [cube]", "Al": "2 Rh at 2.51 Å, 2 Ga at 2.63 Å and 6 Al at 2.77 to 3.18 Å"}, "lowest_mixture_of_other_formulas": [{"formula": "Rh2Al9", "space_group": "P2_1/c", "share_of_atoms": 0.688, "formation_energy_eV_per_atom": -0.517, "structure_is_from": "the Materials Project"}, {"formula": "Ga", "share_of_atoms": 0.167}, {"formula": "Rh2Al5", "space_group": "P6_3/mmc", "share_of_atoms": 0.146, "formation_energy_eV_per_atom": -0.797, "structure_is_from": "the Materials Project"}], "energy_above_that_mixture_meV_per_atom": 21}, "structure": {"origin_choice": 2, "cell": {"a": 5.951, "c": 11.746}, "sites": [["Rh", "4a", 0, 0.75, 0.125], ["Ga", "4b", 0, 0.25, 0.375], ["Al", "16f", 0.2327, 0, 0]], "relaxed_in": "r²SCAN", "before_relaxation": {"source": "a calculated one from the Alexandria database", "space_group": "I4_1/amd", "origin_choice": 2, "cell": {"a": 5.997, "c": 11.813}, "sites": [["Rh", "4a", 0, 0.75, 0.125], ["Ga", "4b", 0, 0.25, 0.375], ["Al", "16f", 0.2327, 0, 0]]}}, "notes_on_the_results": {"notes": ["No moments survive from a start with parallel spins.", "Its electrons could fill whole bands, but these overlap the next by at least 1.87 eV."]}, "run_times": {"relaxation_and_ground_state": ["The learned potential PET-MAD, first guess at the structure, which DFT may not use (12 atoms): 14 s on 4 vCPUs (AMD EPYC).", "r²SCAN single point, 4 runs (12 atoms): from 7 s (147 k-points, light settings) to 15 s (432 k-points) on 4 vCPUs (AMD EPYC), summing to 40 s.", "r²SCAN relaxation, 2 runs (12 atoms): 7 s (432 k-points, 4 steps) and 8 s (200 k-points, 5 steps) on 16 vCPUs (AMD EPYC).", "r²SCAN single point with band energies (12 atoms, 245 k-points, bands at 112 k-points): 8 s on 16 vCPUs (AMD EPYC).", "Together these used 9.7 vCPU-minutes."]}}